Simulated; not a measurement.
{"formula": "C4H4ClNOS", "space_group": "P2_1/c", "property": "spin–orbit splittings at the band edges", "method": {"name": "r²SCAN with spin–orbit coupling", "program": "dft", "known_error": "In our tests on 11 semiconductors with no atom heavier than tellurium, r²SCAN's split-off energies were typically 5% under the measured ones (in Carrier and Wei, arXiv:cond-mat/0403409), while its gaps are usually too narrow, and its spin splittings have had only one test against measurement (Sakano et al., arXiv:1205.3005)."}, "notes": ["The bands, and so the gap, were made self-consistent with spin–orbit coupling, with no atom moved.", "The crystal has an inversion, which with time reversal keeps every level twofold, so no band's spins are split.", "Coordinates of k are in the reciprocal axes of the conventional cell.", "The remaining notes are on the crystal's structure and ground state.", "In a crystal of molecules, the gap in r²SCAN+rVV10 was typically 35 to 45% narrower than by G₀W₀ in our tests."], "values": {"r²SCAN_gap_without_the_coupling_eV": 3.36, "r²SCAN_gap_with_the_coupling_eV": 3.36, "valence_top_at": "zone-boundary point k = (0.5, 0, 0)", "conduction_bottom_at": "near k = (0.33, 0, −0.5)", "valence_spin_splitting_meV": 0, "valence_spin_splitting_coefficient_α_eV_Å": 0, "conduction_spin_splitting_meV": 0, "conduction_spin_splitting_coefficient_α_eV_Å": 0}, "structure": {"cell": {"a": 7.984, "b": 13.686, "c": 5.65, "beta": 108.02}, "sites": [["C", "4e", 0.0863, 0.0997, 0.3193], ["C", "4e", 0.0976, 0.5731, 0.2798], ["C", "4e", 0.1915, 0.6034, 0.1314], ["C", "4e", 0.2865, 0.1728, 0.7137], ["H", "4e", 0.1494, 0.5319, 0.4507], ["H", "4e", 0.2992, 0.138, 0.8919], ["H", "4e", 0.3069, 0.2514, 0.7383], ["H", "4e", 0.3827, 0.142, 0.6339], ["O", "4e", 0.2077, 0.0821, 0.2327], ["N", "4e", 0.1134, 0.1517, 0.5394], ["S", "4e", 0.0681, 0.6644, 0.8695], ["Cl", "4e", 0.4111, 0.5899, 0.1767]], "relaxed_in": "r²SCAN+rVV10", "starting_structure": "a measured one from the Crystallography Open Database"}, "ground_state": {"method": "r²SCAN+rVV10", "program": "dft", "energy_above_hull_meV_per_atom": 354, "magnetic_order": "none"}, "notes_on_the_results": {"notes": ["Without the coupling, neither edge is a threefold level that lies clear of the other bands, so no split-off energy is given."]}, "run_times": {"this_property": ["r²SCAN single point, 2 runs (48 atoms): 7 s (24 k-points) and 15 s (90 k-points) on 16 vCPUs (AMD EPYC).", "r²SCAN single point with band energies, 3 runs (48 atoms, 24 k-points): from 10 s (bands at 15 k-points) to 19 s (bands at 45 k-points) on 16 vCPUs (AMD EPYC), summing to 48 s.", "r²SCAN+SOC single point with band energies (48 atoms, 24 k-points, with a search for the band edges over many further k-points): 21 s on 16 vCPUs (AMD EPYC).", "Together these used 24 vCPU-minutes."]}}